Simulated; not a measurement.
{"formula": "Rb2HgNpBr6", "space_group": "R-3", "property": "refractive index and optical absorption", "method": {"name": "r²SCAN+rVV10 by independent particles, moved to HSE06's gap, without excitons, local fields, phonons or spin–orbit coupling", "program": "dft", "known_error": "We have no test on magnets, and in our tests on 54 other crystals with direct gaps over 1.2 eV, it missed the refractive index measured below the gap by 3% on average."}, "notes": ["In a magnet one shift for all transitions is crude, and those within an ion's own shell, which colour many such crystals, are missing. With Np, spin–orbit coupling could lower the edge by anything from almost nothing to about 1.2 eV, and no value from this spectrum is corrected for that. If p, d or f levels of Hg and Np form a band edge, spin–orbit coupling mixes them, which can brighten a weak or forbidden transition, though not one that parity forbids. r²SCAN+rVV10 misplaces the f levels of Np, so the transitions from or to them are unreliable.", "Spin–orbit coupling, which is left out, splits a partly filled f shell, and may change the gap and this spectrum markedly.", "The onsets share the error of HSE06's gap. We have no test on such magnets, and in our tests on four magnetic dioxides of actinides HSE06 missed the measured gap by 0.3 eV on average.", "The remaining notes are on the crystal's structure and ground state.", "A partly filled 5f shell has several states in r²SCAN, and a calculation can end in one that is up to 0.1 eV per atom above the lowest, with another gap and another ranking of the magnetic orders.", "The ground state's moments on neptunium are the spins alone, without the orbital moments that spin–orbit coupling brings. The real moments on neptunium, and their order, may be quite different, or they may vanish.", "r²SCAN puts the filled 5f levels of neptunium too high and the empty ones too low, so the real gap may be much wider than r²SCAN's, as it was by 1.5 to 2 eV in our tests of three dioxides.", "r²SCAN+rVV10 can choose the wrong magnetic order, or give one to a crystal that really has none."], "caution": "Some of these results are doubtful; see the notes after them.", "values": {"refractive_index_at_long_wavelengths": 1.97, "electronic_permittivity": 3.89, "refractive_index_at_589_nm": 1.19, "refractive_index_at_589_nm_by_polarisation": {"across c": 1.2, "along c": 1.18}, "birefringence_at_long_wavelengths": 0.064, "birefringence_at_589_nm": 0.675, "abbe_number": null, "onset_of_direct_absorption_at_1_per_μm_eV": 1.83, "onset_above_band_gap_eV": 0.07, "onset_of_direct_absorption_at_10_per_μm_eV": 1.94, "direct_absorption_at_589_nm_per_μm": 23, "efficiency_of_an_ideal_solar_cell_0.5_μm_thick_by_direct_absorption_percent": 18.2}, "structure": {"cell": {"a": 8.799, "c": 16.79}, "sites": [["Rb", "6c", 0, 0, 0.2291], ["Hg", "3a", 0, 0, 0], ["Np", "3b", 0, 0, 0.5], ["Br", "18f", 0.0267, 0.2713, 0.5932]], "relaxed_in": "r²SCAN+rVV10", "starting_structure": "a calculated one from the Alexandria database"}, "ground_state": {"method": "r²SCAN+rVV10", "program": "dft", "energy_above_hull_meV_per_atom": 113, "magnetic_order": "antiferromagnetic"}, "notes_on_the_results": {"notes": ["Every transition is moved up by 0.67 eV, which makes the least direct gap 1.76 eV, as in HSE06. That is also its band gap.", "The transition across r²SCAN+rVV10's least direct gap is forbidden or nearly so: its Kane energy 2|p|²/m is under 0.01 eV. The first transition at that point whose mean Kane energy is 1 eV or more lies 2.80 eV higher.", "The polarisations' onsets lie close together: their spread, from where one reaches 1 per μm to where all do, is 0.04 eV.", "Up to 9 eV, the mean ε₂, smoothed by 0.1 eV, has 5 peaks, of which the lowest in energy and the most prominent are 3.6 at 2.0 eV, 2.3 at 4.6 eV, 3.3 at 5.2 eV and 3.5 at 6.9 eV.", "Light of 589 nm lies above the direct gap, so the index there is the real part of a complex one, which we haven't tested and which can change fast with the wavelength. The mean index doesn't rise from 656 nm to 486, where it is 2.66 and 1.92, so it has no Abbe number.", "Sunlight (AM1.5G) offers 20.8 mA/cm² above the band gap of 1.76 eV, of which a film 500 nm thick on a mirror, with no reflection at its front, absorbs 13.7. With only the radiative loss of a perfect absorber with that gap, a film's efficiency would be 18.2%.", "The order of its spins splits polarisations that the given structure makes alike, so the spread of the onsets is unsure, and the birefringence may owe something to that order.", "The remaining notes are on the crystal's structure and ground state.", "The crystal's relaxation moved far from the starting structure.", "The crystal's relaxation began in space group R3 with 10 atoms in the primitive cell, and ended within 0.03 Å of the higher symmetry of space group R-3."]}, "run_times": {"this_property": ["HSE06 single point with band energies, 2 runs (20 atoms, 12 k-points, bands at 7 k-points, spin-polarised): 16 to 17 min each on 32 vCPUs (Intel Xeon).", "PBEsol+U single point, 2 runs (20 atoms, 4 k-points, spin-polarised): 15 s to 3.2 min each on 4 vCPUs (Intel Xeon).", "PBEsol+U search for the lowest filling of the orbitals (20 atoms, 4 k-points, spin-polarised, light settings): 2.8 min on 4 vCPUs (Intel Xeon).", "r²SCAN+rVV10 single point with independent-particle optics, 2 runs (20 atoms, 108 k-points, spin-polarised): 18 min (1 k-point for the optics, 59 empty bands) and 3.1 h (150 empty bands, k·p interpolation between the k-points) on 16 vCPUs (Intel Xeon).", "Together these used 73 vCPU-hours."]}}